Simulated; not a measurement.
{"formula": "NaClO4·2H2O", "space_group": "P-1", "property": "Seebeck coefficient against doping and temperature", "of": {"carriers": "holes"}, "method": {"name": "Boltzmann equation at a constant relaxation time, on HSE06's bands with spin–orbit coupling, as our own script fitted them to its levels and r²SCAN's", "program": "The DFT code and BoltzTraP2 26.3.1", "known_error": "In our only tests with gaps over 1 eV in r²SCAN, on three oxides and TiCoSb, whose gaps reach 2.2 eV, it fell short of all 14 measured coefficients, typically by a third."}, "notes": ["BoltzTraP2 interpolated the bands from 179 k-points that symmetry leaves distinct, and misses further points near the edges by about 1 meV.", "Each mass is that of one parabolic band with as many holes and the same conductivity or Seebeck coefficient.", "The values without an axis are for grains of all orientations side by side. In so low a symmetry the axes are the conductivity's principal ones, which are found anew at each doping and temperature.", "While one sign of carrier conducts, the coefficient depends on how the relaxation time changes with energy, and not on its length. The second set of values has scattering in proportion to the density of states, which in doped crystals missed measurements by more, nearly always falling short, and sometimes had the wrong sign.", "Doping only moves the Fermi level in the static crystal's bands, which is crude at 10²¹ per cm³. Phonon drag and polarons are left out, and whether the crystal can be so doped or so heated isn't calculated.", "The remaining notes are on the crystal's structure and ground state.", "The gap in r²SCAN+rVV10 is typically 20 to 30% too narrow, by our tests."], "caution": "Some of these results are doubtful; see the notes after them.", "structure": {"cell": {"a": 6.012, "b": 6.895, "c": 7.399, "alpha": 63.9, "beta": 84.4, "gamma": 68.81}, "sites": [["Na", "2i", 0.2067, 0.1092, 0.0121], ["H", "2i", 0.1463, 0.6947, 0.3107], ["H", "2i", 0.2711, 0.6107, 0.1544], ["H", "2i", 0.4523, 0.1743, 0.6405], ["H", "2i", 0.4478, 0.929, 0.7257], ["Cl", "2i", 0.2218, 0.6451, 0.7242], ["O", "2i", 0.0303, 0.8432, 0.7263], ["O", "2i", 0.1612, 0.7465, 0.1664], ["O", "2i", 0.1542, 0.5675, 0.5929], ["O", "2i", 0.2816, 0.4581, 0.9269], ["O", "2i", 0.4335, 0.7068, 0.6528], ["O", "2i", 0.4529, 0.0439, 0.7661]], "relaxed_in": "r²SCAN+rVV10", "starting_structure": "a calculated one from the Materials Project"}, "values": {"net_doping_per_cm3": [1e+18, 1e+19, 1e+20, 1e+21], "seebeck_coefficient_microvolt_per_K": {"300 K": [782, 584, 386, 191], "600 K": [851, 653, 454, 256], "900 K": [883, 684, 486, 287]}, "seebeck_coefficient_with_scattering_by_density_of_states_microvolt_per_K": {"300 K": [730, 531, 333, 140], "600 K": [814, 615, 417, 219], "900 K": [856, 658, 460, 261]}, "seebeck_coefficient_by_axis_microvolt_per_K": {"best conducting": {"300 K": [771, 573, 375, 177], "600 K": [834, 636, 437, 238], "900 K": [867, 668, 470, 271]}, "second": {"300 K": [802, 604, 406, 210], "600 K": [871, 673, 474, 277], "900 K": [898, 700, 502, 303]}, "third": {"300 K": [794, 595, 398, 210], "600 K": [870, 672, 474, 276], "900 K": [900, 702, 504, 305]}}, "conductivity_over_relaxation_time_1e18_per_ohm_m_s": {"300 K": [0.0014, 0.014, 0.14, 1.2], "600 K": [0.00064, 0.0064, 0.064, 0.6], "900 K": [0.0004, 0.004, 0.04, 0.38]}, "conductivity_over_relaxation_time_by_axis_1e18_per_ohm_m_s": {"best conducting": {"300 K": [0.0026, 0.025, 0.25, 2.2], "600 K": [0.001, 0.01, 0.1, 0.95], "900 K": [0.0006, 0.006, 0.06, 0.56]}, "second": {"300 K": [0.001, 0.01, 0.1, 0.94], "600 K": [0.00056, 0.0056, 0.056, 0.54], "900 K": [0.00038, 0.0038, 0.038, 0.37]}, "third": {"300 K": [0.00061, 0.0061, 0.06, 0.53], "600 K": [0.00033, 0.0033, 0.032, 0.31], "900 K": [0.00022, 0.0022, 0.022, 0.21]}}, "fermi_level_below_the_valence_band_top_eV": {"300 K": [-0.19, -0.13, -0.07, -0.01], "600 K": [-0.44, -0.32, -0.2, -0.08], "900 K": [-0.7, -0.53, -0.35, -0.17]}, "conductivity_mass_in_electron_masses": {"300 K": [20, 20, 20, 23], "600 K": [44, 44, 44, 47], "900 K": [70, 70, 71, 74]}, "seebeck_mass_in_electron_masses": {"300 K": [9.4, 9.4, 9.3, 8.8], "600 K": [8.0, 8.0, 7.9, 7.7], "900 K": [6.8, 6.8, 6.8, 6.6]}, "highest_power_factor_over_relaxation_time_1e10_W_per_m_K2_s": {"300 K": 4.4, "600 K": 3.9, "900 K": 3.2}, "doping_at_that_power_factor_per_cm3": {"300 K": 1e+21, "600 K": 1e+21, "900 K": 1e+21}, "seebeck_coefficient_at_that_power_factor_microvolt_per_K": {"300 K": 194, "600 K": 256, "900 K": 287}, "gap_of_these_bands_eV": 7.58}, "ground_state": {"method": "r²SCAN+rVV10", "program": "dft", "energy_above_hull_meV_per_atom": 32, "magnetic_order": "none"}, "notes_on_the_results": {"notes": ["The holes are so heavy that they may hop rather than move in bands, which the calculation assumes.", "The bands are r²SCAN's, corrected by a fit to HSE06's own levels at 40 k-points. Near the edges the fit misses a point that is left out of it by about 2 meV, on average.", "The bands have a gap of 7.58 eV, against a gap of 6.32 eV in r²SCAN with spin–orbit coupling.", "Within 0.3 eV of their top, the valence bands have maxima at the zone-boundary point k = (0, 0.5, 0.5) (one valley), at the zone-boundary point k = (0.5, 0.5, 0) (one valley, 0.07 eV lower), at the zone-boundary point k = (0, 0.5, 0) (one valley, 0.10 eV lower), at the zone-boundary point k = (0, 0.5, 0) (one valley, 0.15 eV lower) and further off at other points. Here k is in the reciprocal axes of the conventional cell. Valleys with a barrier of under 15 meV between them count as one.", "The highest power factor is sought among the dopings of 10¹⁷ to 10²¹ per cm³ that give the coefficient the carriers' own sign, and leave the Fermi level within 0.5 eV of the gap. At 600 and 900 K it is still rising at one of those limits."]}, "run_times": {"this_property": ["r²SCAN single point (24 atoms, 48 k-points): 15 s on 4 vCPUs (AMD EPYC).", "r²SCAN single point (24 atoms, 150 k-points): 11 s on 16 vCPUs (AMD EPYC).", "r²SCAN single point with band energies, 2 runs (24 atoms, 48 k-points): 6 s (bands at 15 k-points) and 9 s (bands at 155 k-points) on 16 vCPUs (AMD EPYC).", "r²SCAN+SOC single point with band energies, 5 runs (24 atoms, 48 k-points): from 12 s (bands at 7 k-points) to 30 s (bands at 111 k-points) on 16 vCPUs, summing to 1.8 min.", "Gaussian-process model of a hybrid's correction to the bands, 3 runs: 1 to 2 s each on 4 vCPUs, summing to 5 s.", "HSE06+SOC single point with band energies, 2 runs (24 atoms, 18 k-points, light settings): 1.7 min (bands at 18 k-points) and 2.0 min (bands at 12 k-points) on 16 vCPUs.", "BoltzTraP2, band interpolation and Boltzmann transport (24 atoms, 11 bands, 179 irreducible k-points): 6 s on 4 vCPUs (Intel Xeon).", "BoltzTraP2, band interpolation and search for valleys (24 atoms, 11 bands, 179 irreducible k-points): 3 s on 4 vCPUs (Intel Xeon).", "Together these used 97 vCPU-minutes."]}}